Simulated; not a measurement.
{"formula": "AmOCl", "space_group": "P4/nmm", "property": "infrared spectrum", "method": {"name": "PBEsol+U (U = 4 eV on Am), from the harmonic vibrations at Γ and the Born charges", "program": "our DFT code", "known_error": "In our tests of r²SCAN on 200 measured infrared and Raman lines of 41 crystals, half of the frequencies were within 1.6% and nine in ten within 7%, soft ones worst, but no intensity was compared with a measurement; none of those tests was on a magnet or was in PBEsol+U."}, "notes": ["By symmetry, the optical modes are 2A1g + B1g + 3Eg, seen in Raman spectra alone; and 2A2u + 2Eu, seen in infrared spectra alone.", "Only a few kinds of bond are examined in naming a mode's motion, so it may also stretch others.", "The lines are at their harmonic, transverse frequencies. Stability away from Γ wasn't calculated. Intensities are areas, averaged over directions and for a mole of the formula as it's written. A relative one has the largest as 100, and is null where symmetry forbids the line. Brackets give the direction of the field that is absorbed. Only the main shares of the kinetic energy are given.", "HSE06, or a U, can also open a gap in a crystal that is really a metal, and an insulator's response then doesn't apply to it.", "The remaining notes are on the crystal's structure and ground state.", "Nearly all the compounds of Am from which the hull is built are copies of like elements' compounds, so a missing competing phase is likelier than usual.", "A partly filled 5f shell has several states in r²SCAN, and a calculation can end in one that is up to 0.1 eV per atom above the lowest, with another gap and another ranking of the magnetic orders. In our tests against measurement, r²SCAN bound trivalent americium too weakly, by about 0.8 eV for each Am atom, and tetravalent by 0.4. So it can make americium divalent where it really isn't.", "The ground state's moments on americium are the spins alone, without the orbital moments that spin–orbit coupling brings. In trivalent americium, the usual kind, the orbital moment cancels the spin, so americium may really have no moment.", "r²SCAN can give a metal moments that are too large, or that the real one lacks, and can choose the wrong order."], "caution": "The crystal's structure or ground state is in some doubt; see the notes after the results.", "structure": {"origin_choice": 2, "cell": {"a": 3.973, "c": 6.937}, "sites": [["Am", "2c", 0.25, 0.25, 0.1755], ["O", "2a", 0.75, 0.25, 0], ["Cl", "2c", 0.25, 0.25, 0.6311]], "relaxed_in": "r²SCAN", "starting_structure": "a measured one from the Crystallography Open Database"}, "values": {"infrared_active_lines": 4, "strongest_line_cm-1": 328, "its_intensity_km_per_mol": 1139, "total_intensity_km_per_mol": 1735, "highest_polar_longitudinal_frequency_cm-1": 540, "lines": [{"frequency_cm-1": 88, "symmetry": "Eg", "relative_intensity": null, "raman_active": true, "kinetic_energy": "Am 100%"}, {"frequency_cm-1": 103, "symmetry": "Eu (⊥ c)", "relative_intensity": 19, "raman_active": false, "kinetic_energy": "Cl 87%"}, {"frequency_cm-1": 149, "symmetry": "A1g", "relative_intensity": null, "raman_active": true, "kinetic_energy": "Am 98%"}, {"frequency_cm-1": 152, "symmetry": "A2u (∥ c)", "relative_intensity": 11, "raman_active": false, "kinetic_energy": "Cl 85%"}, {"frequency_cm-1": 179, "symmetry": "Eg", "relative_intensity": null, "raman_active": true, "kinetic_energy": "Cl 100%"}, {"frequency_cm-1": 209, "symmetry": "A1g", "relative_intensity": null, "raman_active": true, "kinetic_energy": "Cl 98%"}, {"frequency_cm-1": 328, "symmetry": "Eu (⊥ c)", "relative_intensity": 100, "raman_active": false, "kinetic_energy": "O 95%", "motion": "stretches Am–O"}, {"frequency_cm-1": 372, "symmetry": "B1g", "relative_intensity": null, "raman_active": true, "kinetic_energy": "O 100%", "motion": "stretches Am–O"}, {"frequency_cm-1": 448, "symmetry": "Eg", "relative_intensity": null, "raman_active": true, "kinetic_energy": "O 100%", "motion": "stretches Am–O"}, {"frequency_cm-1": 486, "symmetry": "A2u (∥ c)", "relative_intensity": 22, "raman_active": false, "kinetic_energy": "O 94%", "motion": "stretches Am–O"}]}, "ground_state": {"method": "r²SCAN", "program": "our DFT code", "energy_above_hull_meV_per_atom": 0, "magnetic_order": "ferromagnetic", "kind_of_order_is_decided_in_this_method": false}, "notes_on_the_results": {"notes": ["In r²SCAN the gap is under 0.3 eV, so the crystal was relaxed again in PBEsol+U, with a U of 4 eV on Am. These results are for that crystal, and the structure that is given is the one from which it began. The new cell is 2.5% smaller, and its gap on the k-mesh is 1.66 eV.", "The Born charges, as means over directions and each element's atoms, are 4.15 for Am, −2.68 for O and −1.47 for Cl.", "The crystal has no gap in r²SCAN, and a separate run found one of 2.25 eV in HSE06. With americium this gap may depend on the code: in our one test, of its diiodide, VASP's was 0.4 eV narrower than our DFT code's. That gap is without spin–orbit coupling, which could narrow or close it.", "The remaining notes are on the crystal's structure and ground state.", "The magnetic order is undecided, since the lowest states are too close to rank with confidence.", "r²SCAN puts the filled 5f levels of americium too high and the empty ones too low, which can close a gap, and then makes its magnetic order unreliable. Such salts are usually insulators, so the real crystal may well have a gap."]}, "run_times": {"this_property": ["Our DFT code, PBEsol+U single point, 5 runs (6 atoms, spin-polarised): from 4 s (75 k-points, light settings) to 18 s (384 k-points) on 4 vCPUs (AMD EPYC), summing to 45 s.", "Our DFT code, PBEsol+U search for the lowest filling of the orbitals, 2 runs (6 atoms, 32 k-points, spin-polarised, light settings): 5 to 12 s each on 4 vCPUs (AMD EPYC).", "Our DFT code, PBEsol+U relaxation (6 atoms, 96 k-points, spin-polarised, 7 steps): 29 s on 4 vCPUs (AMD EPYC).", "Our DFT code, PBEsol+U single point with band energies, 4 runs (6 atoms, 384 k-points, spin-polarised): from 10 s (bands at 4 k-points) to 22 s (bands at 79 k-points) on 4 vCPUs (AMD EPYC), summing to 59 s.", "Our DFT code, PBEsol+U DFPT Γ-point phonons, permittivity and Born charges with their ground state (6 atoms, 128 k-points, 128-point k-mesh for the field's response in a reduced basis, 400-point k-mesh for the sum of the electric susceptibility, spin-polarised): 1.8 min on 16 vCPUs (AMD EPYC).", "Together these used 39 vCPU-minutes."]}}